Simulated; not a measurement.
{"material": "amorphous SiO₂/largely crystalline HfO₂ with an oxide layer of 75% Ta and 25% Gd", "family": "dipole layers between amorphous silica and largely crystalline hafnia", "design": {"dopant": "Gd", "codopant": "Ta", "share": 75}, "added_cations_1e14_per_cm2": {"Gd": 1.81, "Ta": 5.44}, "method": "Learned potentials made this structure. NEP89 quenched the two films, and PET-MAD relaxed them, and then, with every mass set to 25 u, melted the middle of the stack at 5000 K, held it at 3200 K for 4.5 ps, cooled it to 1400 K in 9 ps and then to 100 K, and relaxed it. r²SCAN in VASP at 420 eV (PAW, Γ point, dipole correction) then relaxed it for up to 12 steps, towards 0.12 eV/Å. Atoms tagged 0 stayed where the potentials put them, and those tagged 2 moved as one body. A threshold shift is the vacuum step of a blank, which is the same stack with a layer of HfO₂, less this stack's. The learned potential is poor for open 4f shells, so it melted Y in place of Gd, and only the DFT relaxation tells the two apart. There Gd is trivalent, with its 4f electrons held in the core, so their levels are left out of the gap. Our DFT code has no PAW file of Eu, Gd or Yb with 4f in the core, so VASP calculated these cells. The undoped ones are our DFT code's.", "check_against_measurements": "This method missed its check: for six elements, differences between mean shifts were 0.32 V off, where 0.25 was allowed and predicting no change gives 0.44. That supports a large change's direction, and not its size. The other quantities are unchecked. Measured with Gd alone, in other stacks: about −0.35 V from a cap of unknown dose, though +0.11 V without the gate's silicon overlayer (Caraveo-Frescas et al., Applied Physics Letters, 2012).", "limits": "There is no silicon channel, gate metal or fixed charge, and the layer was put at the interface by hand. The potentials have no explicit long-range electrostatics. PET-MAD's energies favour large dipoles more than r²SCAN's do, so it probably exaggerates differences between layers. The slab's free faces can set its gap. The melt's height is fixed by an assumed volume for each oxide, which the added thickness mostly repeats.", "note": "This is one small glass. Its step scatters from glass to glass by 0.6 to 1.2 V, depending on the layer, so only the mean of many is a prediction. A state's shares are of its weight inside VASP's PAW spheres, and another division would give other shares.", "zero_of_the_shifts": "The blank only adds HfO₂ to HfO₂, which should shift nothing, yet its vacuum step lies 0.26 ± 0.05 V from that of the stack with no layer, for an unknown cause. So the zero of these shifts is unsure by about that much, and those from the blank were mostly more negative than the measured ones. This layer's mean shift is negative from the blank and positive from the stack with no layer, so the calculation doesn't show which way it moves a threshold.", "threshold_shift_of_all_cells_V": {"mean": -0.2, "standard_error": 0.069, "cells": 125, "mean_from_the_stack_with_no_layer": 0.067}, "r2SCAN": {"vacuum_step_hafnia_less_silica_eV": -2.15, "slab_gap_eV": 3.676, "highest_filled_state_shares": {"O": 0.97, "Si": 0.0, "Hf": 0.0, "Ta": 0.0, "Gd": 0.03}, "lowest_empty_state_shares": {"O": 0.16, "Si": 0.0, "Hf": 0.2, "Ta": 0.64, "Gd": 0.0}, "threshold_shift_V": 0.558, "largest_force_left_eV_per_angstrom": 0.511, "dopants": {"Gd": {"effective_coordination_number": 4.15, "oxygen_bond_angstrom": 2.199, "share_of_its_oxygens_on_Si": 0.57, "share_of_its_oxygens_on_Hf": 0.29}, "Ta": {"effective_coordination_number": 4.64, "oxygen_bond_angstrom": 1.918, "share_of_its_oxygens_on_Si": 0.08, "share_of_its_oxygens_on_Hf": 0.77}}, "Si_O_Si_bridges": 44, "oxygens_on_one_Si": 8, "O_O_bonds": 0}, "structure_from_the_learned_potentials": {"cell_angstrom": [10.5, 10.5, 30.0], "elements": "O O O Si O Si O Si O O O Si Si O Si O Si O O Si O O O Si Si O O O Si Si O Si O Si O Si O Si O Si O O Si O Si O O O O Si O O O O O O O O O O Si O Si O Si O O O O O Si O O O O O Hf O Hf Hf Hf Hf O O O O Hf O O Hf O O Hf O O Hf O O Hf O O O Hf O O O O Hf O Hf Hf O O O Hf O Hf O Hf O Hf O O Hf O O O O O O O O O O Hf Hf O Hf O Hf O O Hf O Ta O O O O O O Gd O Ta O O O Ta O O O Ta Gd O O O O Ta Ta O", "tags": "00010110010111000001011011011100011010101001101101001010110000110101000111112111221121212222221222112111212122122211121211122221211211212212211211111111111111111111111111", "positions_angstrom": [[5.747, 2.725, 7.824], [1.735, 3.892, 5.855], [0.318, 4.396, 8.002], [6.192, 3.161, 9.33], [6.294, 5.914, 7.684], [6.16, 4.224, 13.593], [2.244, 4.117, 9.709], [0.259, 4.372, 6.374], [9.318, 0.576, 5.594], [0.79, 0.366, 18.124], [5.131, 6.697, 5.588], [9.553, 9.729, 10.835], [0.868, 4.909, 9.46], [10.212, 0.636, 14.537], [8.843, 1.992, 6.254], [10.344, 5.91, 5.971], [7.461, 5.685, 8.786], [9.013, 8.357, 6.234], [1.593, 8.544, 7.958], [6.588, 9.204, 11.182], [6.5, 4.325, 5.633], [5.474, 8.919, 10.072], [9.586, 9.764, 12.453], [5.953, 2.95, 6.235], [1.424, 8.053, 9.484], [6.656, 7.917, 12.196], [3.918, 0.04, 8.82], [10.387, 4.727, 10.767], [10.237, 5.508, 12.229], [4.141, 8.94, 9.188], [9.634, 3.344, 5.764], [9.035, 6.769, 6.436], [1.346, 0.962, 8.626], [3.468, 3.802, 10.715], [6.002, 2.682, 12.953], [6.416, 5.857, 6.055], [0.21, 8.734, 10.301], [2.049, 9.017, 6.475], [6.701, 2.065, 10.43], [10.226, 0.905, 8.657], [7.154, 6.447, 10.153], [4.352, 7.884, 7.927], [3.193, 3.701, 6.583], [1.192, 6.481, 9.382], [7.348, 6.504, 11.755], [0.735, 9.336, 5.618], [2.891, 8.412, 10.12], [6.571, 5.254, 12.43], [9.304, 1.963, 7.823], [6.826, 1.6, 11.979], [8.743, 6.346, 8.008], [9.842, 10.011, 7.93], [3.298, 2.382, 11.468], [4.4, 3.028, 5.67], [8.032, 9.31, 10.439], [3.531, 5.275, 7.064], [4.9, 3.918, 9.926], [2.345, 9.31, 16.534], [7.236, 1.981, 5.919], [2.794, 10.474, 6.583], [9.833, 9.723, 6.33], [7.792, 6.409, 5.48], [8.98, 0.303, 13.538], [8.314, 1.53, 12.644], [3.943, 6.858, 6.691], [9.797, 0.722, 10.205], [7.516, 4.09, 9.103], [1.013, 6.414, 12.584], [2.828, 7.73, 5.877], [3.059, 2.506, 7.706], [2.815, 0.906, 7.935], [6.229, 0.076, 12.012], [0.33, 6.136, 16.25], [2.269, 0.223, 20.337], [7.904, 4.99, 20.159], [5.784, 2.739, 20.952], [0.505, 5.616, 24.089], [3.327, 1.244, 15.121], [2.292, 9.555, 18.615], [0.39, 7.091, 20.208], [2.256, 8.281, 22.985], [7.504, 5.617, 24.089], [0.488, 5.134, 19.65], [7.762, 10.28, 14.488], [7.505, 6.869, 22.506], [5.833, 8.092, 20.835], [9.254, 8.28, 22.988], [4.19, 3.009, 19.103], [7.502, 4.145, 22.702], [5.751, 3.03, 22.992], [0.503, 9.396, 22.702], [9.253, 4.469, 24.517], [7.506, 0.365, 24.095], [7.502, 1.619, 22.514], [6.483, 6.586, 18.454], [0.504, 0.364, 24.096], [5.759, 9.718, 24.517], [2.254, 4.467, 24.519], [6.981, 0.127, 16.244], [2.249, 7.958, 20.764], [7.507, 9.398, 22.698], [9.206, 7.923, 20.945], [7.53, 1.254, 20.467], [3.057, 5.556, 19.469], [5.749, 1.661, 24.468], [2.259, 2.849, 20.774], [2.252, 6.909, 24.457], [9.239, 3.915, 19.131], [5.754, 6.912, 24.459], [4.003, 5.617, 24.088], [0.403, 1.303, 20.334], [4.001, 4.144, 22.699], [9.252, 9.716, 24.52], [9.256, 1.659, 24.468], [0.354, 4.363, 15.248], [8.58, 1.09, 17.019], [4.119, 7.017, 20.407], [2.252, 1.657, 24.47], [7.479, 6.931, 20.335], [5.752, 4.471, 24.514], [4.137, 2.315, 17.118], [5.792, 1.644, 16.296], [9.244, 0.254, 20.23], [2.252, 3.027, 22.994], [0.504, 6.868, 22.504], [4.004, 6.87, 22.504], [2.257, 9.715, 24.515], [3.695, 0.691, 18.192], [9.256, 6.91, 24.461], [2.507, 3.605, 17.356], [0.443, 2.774, 18.916], [0.504, 1.617, 22.512], [9.892, 9.222, 16.45], [5.173, 9.382, 15.939], [9.252, 3.029, 22.993], [6.032, 4.09, 19.465], [4.001, 1.618, 22.512], [5.757, 8.281, 22.985], [9.154, 6.901, 18.792], [4.006, 0.364, 24.095], [4.009, 9.397, 22.701], [5.776, 0.326, 20.185], [4.109, 1.341, 20.345], [0.504, 4.144, 22.702], [2.122, 3.97, 19.168], [7.236, 4.39, 14.822], [0.878, 8.064, 18.505], [5.504, 5.579, 20.631], [9.966, 4.49, 13.499], [9.332, 2.745, 20.902], [5.534, 6.659, 16.075], [3.417, 2.916, 13.502], [3.21, 8.596, 13.888], [9.778, 7.465, 17.076], [5.708, 4.176, 17.399], [8.531, 4.498, 17.301], [6.976, 9.201, 17.7], [3.478, 9.807, 15.216], [4.729, 4.487, 14.256], [7.536, 2.658, 19.033], [8.155, 6.909, 16.262], [7.013, 5.276, 16.463], [2.92, 6.284, 13.397], [3.483, 4.874, 11.936], [0.248, 2.579, 16.133], [8.904, 6.452, 12.122], [4.066, 8.198, 18.559], [5.619, 7.94, 17.434], [10.285, 0.76, 16.496], [2.098, 4.428, 14.459]]}, "structure_after_r2SCAN": {"cell_angstrom": [10.5, 10.5, 30.0], "elements": "O O O Si O Si O Si O O O Si Si O Si O Si O O Si O O O Si Si O O O Si Si O Si O Si O Si O Si O Si O O Si O Si O O O O Si O O O O O O O O O O Si O Si O Si O O O O O Si O O O O O Hf O Hf Hf Hf Hf O O O O Hf O O Hf O O Hf O O Hf O O Hf O O O Hf O O O O Hf O Hf Hf O O O Hf O Hf O Hf O Hf O O Hf O O O O O O O O O O Hf Hf O Hf O Hf O O Hf O Ta O O O O O O Gd O Ta O O O Ta O O O Ta Gd O O O O Ta Ta O", "tags": "00010110010111000001011011011100011010101001101101001010110000110101000111112111221121212222221222112111212122122211121211122221211211212212211211111111111111111111111111", "positions_angstrom": [[5.747, 2.725, 7.824], [1.735, 3.892, 5.855], [0.318, 4.396, 8.002], [6.237, 3.12, 9.31], [6.294, 5.914, 7.684], [6.236, 4.053, 13.57], [2.294, 4.143, 9.687], [0.259, 4.372, 6.374], [9.318, 0.576, 5.594], [1.356, 0.278, 17.87], [5.131, 6.697, 5.588], [9.594, 9.661, 10.762], [0.893, 4.887, 9.44], [10.586, 0.76, 14.229], [8.843, 1.992, 6.254], [10.344, 5.91, 5.971], [7.461, 5.685, 8.786], [9.013, 8.357, 6.234], [1.593, 8.544, 7.958], [6.636, 9.154, 11.164], [6.5, 4.325, 5.633], [5.492, 8.924, 10.072], [9.726, 9.673, 12.367], [5.953, 2.95, 6.235], [1.465, 8.012, 9.462], [6.675, 7.892, 12.199], [3.918, 0.04, 8.82], [10.385, 4.676, 10.718], [10.223, 5.441, 12.176], [4.161, 8.945, 9.186], [9.634, 3.344, 5.764], [9.035, 6.769, 6.436], [1.346, 0.962, 8.626], [3.528, 3.766, 10.651], [6.221, 2.604, 12.792], [6.416, 5.857, 6.055], [0.219, 8.657, 10.228], [2.049, 9.017, 6.475], [6.783, 1.946, 10.294], [10.226, 0.905, 8.657], [7.13, 6.398, 10.177], [4.352, 7.884, 7.927], [3.193, 3.701, 6.583], [1.236, 6.448, 9.358], [7.277, 6.433, 11.784], [0.735, 9.336, 5.618], [2.916, 8.39, 10.117], [6.395, 5.275, 12.497], [9.304, 1.963, 7.823], [7.016, 1.535, 11.847], [8.743, 6.346, 8.008], [9.842, 10.011, 7.93], [3.347, 2.316, 11.314], [4.4, 3.028, 5.67], [8.069, 9.241, 10.404], [3.531, 5.275, 7.064], [4.979, 3.909, 9.932], [2.953, 9.176, 16.308], [7.236, 1.981, 5.919], [2.794, 10.474, 6.583], [9.833, 9.723, 6.33], [7.792, 6.409, 5.48], [9.278, 0.361, 13.365], [8.539, 1.505, 12.43], [3.943, 6.858, 6.691], [9.82, 0.679, 10.196], [7.516, 4.09, 9.103], [0.968, 6.437, 12.426], [2.828, 7.73, 5.877], [3.059, 2.506, 7.706], [2.815, 0.906, 7.935], [6.365, 0.038, 12.004], [0.997, 6.248, 15.898], [2.872, 0.179, 20.043], [8.499, 4.937, 19.671], [6.375, 2.636, 20.598], [1.126, 5.5, 23.714], [3.654, 1.184, 15.01], [2.874, 9.483, 18.373], [0.976, 7.01, 19.849], [2.877, 8.164, 22.61], [8.125, 5.501, 23.714], [1.022, 5.076, 19.264], [8.12, 10.379, 14.39], [8.126, 6.753, 22.131], [6.455, 8.036, 20.499], [9.875, 8.164, 22.613], [4.785, 2.963, 18.692], [8.123, 4.029, 22.327], [6.372, 2.913, 22.617], [1.124, 9.279, 22.327], [9.874, 4.353, 24.142], [8.126, 0.248, 23.72], [8.123, 1.502, 22.139], [7.152, 6.752, 18.097], [1.125, 0.247, 23.721], [6.38, 9.601, 24.142], [2.875, 4.351, 24.144], [7.452, 0.304, 16.125], [2.85, 7.926, 20.402], [8.128, 9.282, 22.323], [9.827, 7.835, 20.602], [8.127, 1.19, 20.091], [3.596, 5.546, 19.23], [6.37, 1.545, 24.093], [2.888, 2.782, 20.43], [2.873, 6.793, 24.082], [9.819, 3.797, 18.71], [6.375, 6.796, 24.084], [4.624, 5.5, 23.713], [0.997, 1.224, 19.981], [4.622, 4.027, 22.324], [9.873, 9.599, 24.145], [9.877, 1.543, 24.093], [0.479, 4.371, 15.182], [9.186, 1.074, 16.808], [4.734, 6.988, 20.055], [2.872, 1.541, 24.095], [8.091, 6.878, 19.957], [6.372, 4.355, 24.139], [4.473, 2.252, 16.705], [6.28, 1.827, 16.159], [9.827, 0.2, 19.878], [2.873, 2.91, 22.619], [1.125, 6.752, 22.129], [4.625, 6.753, 22.129], [2.878, 9.598, 24.14], [4.18, 0.65, 17.868], [9.877, 6.794, 24.086], [3.031, 3.702, 17.043], [1.04, 2.7, 18.582], [1.125, 1.5, 22.137], [10.594, 9.249, 16.039], [5.723, 9.465, 15.653], [9.873, 2.912, 22.618], [6.631, 3.998, 19.146], [4.622, 1.502, 22.137], [6.378, 8.164, 22.61], [9.772, 6.899, 18.446], [4.627, 0.248, 23.72], [4.63, 9.28, 22.326], [6.371, 0.296, 19.743], [4.703, 1.306, 19.947], [1.125, 4.027, 22.327], [2.688, 3.955, 18.859], [7.499, 4.331, 14.594], [1.467, 8.023, 18.184], [6.135, 5.562, 20.198], [10.087, 4.406, 13.448], [9.918, 2.682, 20.527], [6.199, 6.731, 15.721], [3.283, 2.839, 13.383], [3.6, 8.557, 13.652], [10.442, 7.516, 16.746], [6.472, 4.387, 17.2], [9.372, 4.476, 16.77], [7.542, 9.303, 17.439], [3.984, 9.755, 14.945], [4.871, 3.998, 14.426], [8.135, 2.595, 18.647], [8.829, 6.96, 15.894], [7.635, 5.398, 16.14], [2.868, 6.316, 13.266], [3.555, 4.776, 11.941], [0.881, 2.523, 15.868], [8.825, 6.286, 12.17], [4.657, 8.187, 18.268], [6.202, 8.031, 17.098], [10.866, 0.726, 16.201], [2.175, 4.488, 14.278]]}, "run_times": ["melt and quench of 2 cells with the learned potential PET-MAD, 64 runs (170 atoms): 2,797 to 6,468 s each on 4 vCPUs (AMD EPYC, Intel Xeon).", "r²SCAN relaxation in VASP, 127 runs (170 atoms): 1,144 to 11,300 s each on 16 vCPUs (AMD EPYC, Intel Xeon).", "HSE06 single point in VASP, 4 runs (170 atoms): 1,618 to 2,633 s each on 16 vCPUs (AMD EPYC)."]}